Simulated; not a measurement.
{"material": "amorphous Hf₅₇Si₄₃ oxynitride with 12% N", "nominal_atomic_percent": {"Hf": 19.75, "N": 7.84, "O": 57.52, "Si": 14.9}, "how_its_cells_were_made": "The learned potential PET-MAD-S 1.6 cooled 6 melts of about 101 atoms (starting temperature 4200 to 4500 K) at 92 to 99 K/ps, with its pressure corrected to DFT's, to 45% of their starting temperature, and then to 300 K in a few ps. VASP, in r²SCAN+rVV10 without spin, then relaxed each glass's atoms and volume at 0 K. Springs kept the hot anions from pairing. So fast a quench leaves more disorder than a real glass has, and the composition may really crystallise or unmix.", "cell": "Number 2 of 6. One cell's values scatter about the glass's.", "atoms_in_the_cell": {"Hf": 20, "N": 8, "O": 58, "Si": 15}, "structure": {"method": "A learned potential's quench, last relaxed in r²SCAN+rVV10 by our DFT code.", "cubic_cell_side_angstrom": 10.851, "positions_angstrom": {"Hf": [[7.52, 9.04, 4.39], [3.62, 6.97, 0.67], [10.24, 10.49, 3.24], [6.07, 2.62, 9.03], [2.66, 0.16, 4.66], [7.7, 7.44, 7.94], [9.07, 0.14, 9.52], [7.16, 4.18, 4.46], [7.97, 1.47, 6.75], [5.42, 10.28, 7.05], [5.68, 3.84, 1.44], [0.5, 2.52, 5.82], [9.7, 6.63, 5.24], [6.25, 1.19, 3.77], [2.71, 9.29, 9.51], [4.42, 6.44, 3.86], [3.76, 3.09, 5.11], [10.74, 9.71, 6.46], [9.56, 4.48, 2.45], [2.77, 1.62, 8.42]], "N": [[3.29, 4.84, 4.06], [9.54, 2.89, 6.56], [3.86, 2.81, 0.82], [3.24, 9.76, 3.14], [7.19, 3.88, 7.34], [5.1, 8.43, 1.42], [5.18, 5.87, 1.89], [9.89, 4.09, 9.0]], "O": [[1.62, 3.11, 9.97], [6.4, 3.9, 10.53], [5.95, 1.33, 7.3], [7.9, 7.72, 5.83], [9.54, 6.69, 2.96], [0.66, 6.05, 4.65], [9.01, 4.83, 4.51], [9.03, 8.83, 9.16], [2.81, 7.2, 2.74], [0.01, 3.15, 3.77], [7.91, 1.57, 8.84], [8.27, 6.21, 9.43], [2.25, 8.61, 0.77], [10.47, 1.43, 9.94], [5.98, 5.59, 5.27], [10.79, 6.72, 9.53], [6.72, 1.97, 1.87], [7.66, 7.23, 1.16], [8.47, 0.73, 3.12], [5.38, 3.16, 3.71], [6.61, 9.15, 8.04], [4.65, 4.04, 6.61], [5.52, 1.11, 10.19], [8.42, 0.31, 0.53], [0.45, 0.54, 5.01], [6.45, 7.46, 3.53], [10.5, 7.86, 6.67], [4.52, 0.96, 4.84], [1.32, 3.5, 1.64], [2.42, 8.18, 7.85], [0.61, 9.39, 9.44], [2.74, 5.24, 0.25], [1.81, 4.11, 5.97], [3.97, 7.87, 9.84], [4.09, 2.88, 8.76], [2.61, 1.65, 6.3], [3.61, 10.58, 8.04], [8.71, 9.08, 2.65], [4.36, 8.9, 5.9], [1.86, 9.41, 5.73], [6.99, 10.65, 5.56], [7.45, 2.28, 4.93], [2.35, 2.04, 3.74], [6.01, 10.06, 3.31], [9.42, 0.08, 7.38], [2.95, 0.52, 10.31], [0.84, 2.2, 7.89], [0.53, 0.94, 2.26], [2.94, 6.81, 5.61], [9.81, 5.31, 0.66], [9.26, 2.73, 1.53], [0.68, 8.99, 3.0], [10.09, 8.25, 0.65], [9.5, 9.57, 4.93], [4.61, 0.39, 1.62], [7.5, 4.44, 2.53], [6.02, 6.34, 7.74], [9.09, 5.72, 6.97]], "Si": [[0.13, 2.79, 9.27], [4.21, 1.22, 0.29], [2.14, 8.69, 2.42], [1.06, 2.38, 2.77], [6.22, 7.27, 1.89], [5.92, 5.0, 6.88], [10.39, 8.24, 9.89], [4.74, 9.78, 2.3], [8.27, 1.47, 1.64], [9.66, 5.55, 9.92], [2.92, 8.29, 6.36], [2.45, 3.68, 0.45], [9.07, 7.73, 1.8], [2.06, 5.46, 5.06], [8.92, 4.17, 7.5]]}}, "density": {"method": "The volume that VASP's r²SCAN+rVV10 gave after the learned potential's quench.", "known_error": "It was 4% from the measured density (root mean square) in 45 oxide glasses and dense films.", "g_per_cm3": 6.54}, "thermal_conductivity": {"method": "Calculated by the harmonic theory of Allen and Feldman, in r²SCAN+rVV10 without spin, by our plane-wave PAW DFT code. That relaxed the cell's atoms again at its volume, to 0.003 eV/Å, and found its force constants by perturbation theory, at 500 eV and Γ. They were interpolated to 4×4×4 wavevectors, with the long-ranged forces of the Born charges. A mode's diffusivity sums its couplings to the others by the heat flux, and we gave that sum's delta function a Gaussian's standard deviation of 1.3 meV, which is four spacings of the lower half of the modes. The modes have Bose–Einstein statistics, and the structure is frozen at every temperature. Anharmonicity, the long free paths of sound waves, any electrons' heat and a film's interfaces are left out.", "known_error": "It usually reads low, and it failed its check on films. For about 55 bulk oxide glasses at room temperature, it gave a median 0.8 of the measured value, and 0.65 to 1.1 for eight in ten. About a quarter of those were measured as diffusivities, which we multiplied by our own heat capacities. For 19 oxide and nitride films the median was 0.8 too, but that range was 0.5 to 1.6, and it predicted the changes between one laboratory's films no better than assuming none. In–Zn and In–Ga–Zn oxides read 0.45 to 0.75, and no oxide of Hf or Zr could be checked. Other temperatures are nearly unchecked, and the cold values can be much lower still, as Si₃N₄'s was at 100 K.", "at_300_k_w_per_m_k": 0.667, "along_x_y_and_z_at_300_k_w_per_m_k": [0.672, 0.685, 0.645], "by_temperature_w_per_m_k": {"100 K": 0.327, "150 K": 0.449, "200 K": 0.542, "250 K": 0.613, "300 K": 0.667, "400 K": 0.74, "500 K": 0.785, "600 K": 0.813}}, "dielectric_response": {"method": "Perturbation theory in r²SCAN+rVV10 by our DFT code, on a shifted 2×2×2 mesh, with the ions' part from the harmonic modes at Γ. One soft mode can dominate that part in a cell.", "known_error": "These weren't themselves checked against measurements. In 356 oxide cells both constants were a median 2% above those of a method in VASP, whose static constant erred by about 25% against measured oxides. That one was 1.6 to 1.8 times too high for five of nine films with much La or Zr, and only 0.4 to 0.6 of the four highest measured constants, those of Nb₂O₅, SrTa₂O₆, LaLuO₃ and a bismuth borate.", "electronic_dielectric_constant": 3.68, "static_dielectric_constant": 12.1, "mean_born_charges_e": {"Hf": 4.73, "N": -2.54, "O": -2.18, "Si": 3.47}}, "run_times": ["r²SCAN+rVV10 relaxation, perturbation theory with a field and Allen–Feldman sums in our DFT code (101 atoms): 632 s on 16 vCPUs (AMD EPYC)."]}